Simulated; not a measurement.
{"case": "Al in place of Si at the interface of TiSi(111) on Si(001)", "method": "The results below are calculated by density functional theory, and not measured. Each follows the name of its functional. The learned potential PET-MAD relaxed 305 starting structures. From its lowest and displacements of the best, r²SCAN in our DFT code (PAW, 500 eV, Gaussian smearing of 0.1 eV) relaxed 31 to 0.02 eV/Å on a shifted 3×2 k-mesh, and gave the listed sites' values on 6×4. The slab has a dipole correction. Its two ends are held, at the distance that PET-MAD's relaxation or else the clean cell gave, unless r²SCAN's stress across it was over 0.3 GPa and so reset that. HSE06, also in our DFT code, ran on the whole cell at r²SCAN's structures. Its value is its difference from r²SCAN on 3×2, added to r²SCAN's. Taking that on 2×1 instead moves the energies and shifts that are given by up to 0.01 eV. For 4 of HSE06's sites our DFT code warned that a state with a gap or unpaired electrons might lie lower, which wasn't pursued. Band edges are the bulk crystal's in the same functional, placed in the cell by the potential at its atoms. For the lower density, only each region's lowest site, and any undistorted rival of a distorted one, were relaxed again by r²SCAN in a wider cell, with spin where they had it and values on 2×3. The meshes leave a change of under about 0.03 eV between the densities unresolved. A site has spin only where a moment is given. Nothing has spin–orbit coupling.", "check_against_measurements": "This method failed its check against measurements: r²SCAN missed 14 segregation and partition energies at silicides and germanides by 0.46 eV (root mean square), against 0.28 eV for guessing zero, though nearly all of those rest on one study each and about half weren't at equilibrium. Its shifts at the lowest site missed 22 measured changes in the effective barrier, mostly at unknown densities of dopant, by 0.26 eV, against 0.29 eV for guessing no change, and had the right sign for only 11 of the 15 that were 0.1 eV or more. No measurement tested the segregation energy from the semiconductor's interior, which site is lowest, the barriers themselves, or any value in HSE06 or at the lower density.", "numerical_checks": "In 24 cases at contacts, r²SCAN single points in VASP came within 0.08 eV of our DFT code's for one segregation energy each and any shift, and a finer k-mesh moved those by up to 0.04 eV. A longer search found no lower site for that energy but for a form of Se in Si that only a dense sheet can take. A slab thinner by a fifth moved four dopants' energies at one contact by up to 0.07 eV from the semiconductor's interior and 0.13 eV from the metal's.", "limits": "This is one ordered interface at 0 K, with one dopant atom in each cell. It has no steps, dislocations, vacancies, clusters or second phases, which can dominate a real sample, and nothing tests whether so much of the dopant would dissolve.", "interface": "Calculated figures here are r²SCAN's, unless another method is named. TiSi (FeB type, space group Pnma, with a = 6.51, b = 3.63 and c = 4.99 Å before straining) is laid with its (111) face on Si(001), and its [1 0 −1] direction along the semiconductor's [1 0 0]. The semiconductor has r²SCAN's own lattice, and the contact is strained to fit it, by −0.3% along that direction and +1.3% across it, with a shear strain of 2.8%. This orientation was picked because it fits a small cell, and needn't be the one in which a real film grows. The Si ends in a plane of 6 Si, with 1 bond between those atoms. The next plane has 3 Si, and the one over it 4 Ti and 2 Si. The bonds from the semiconductor to the contact, up to 1.2 times the sum of the covalent radii, are 14 Si–Ti of 2.57 to 3.15 Å and 7 Si–Si of 2.34 to 2.54 Å. The slab has 29 Å of the semiconductor under 16 Å of the contact. The contact's far face is held on the strained crystal's sites, and is bare. Hydrogen closes every bond of the semiconductor's far face. The learned potential PET-MAD searched over where each crystal ends and how the two lie, with single atoms of Ti and Si added or removed, and r²SCAN relaxed 10 of its lowest structures. The lowest of those was taken. Short anneals with that potential then found no lower arrangement of the same atoms. The search may have missed a lower structure, and kept only abrupt ones, so any mixing or further reaction of the two crystals is left out. The structure wasn't compared with a measured one.", "definitions": "The segregation energy is that of the cell with Al on the lowest site found at the interface, less that with it on the lowest found in one side's interior, both in place of Si. It is negative where the dopant prefers the interface, which reaches from about 3.9 Å under the boundary to 3.5 Å over it. The boundary is the height at which Si, below, meets TiSi. The energies in sites count from that lowest site at the interface. Every cell is neutral and has one dopant, so in an interior too the dopants form a sheet. Its carriers can pass to the other side, 1 to 2 nm away, so that reference isn't a bulk crystal's at a set Fermi level. The shift is the doped cell's barrier for electrons less the clean cell's, from the electrostatic potential at the deep atoms of each side, so that it includes any band bending in the first 1 to 2 nm. The barrier for holes changes by as much the other way. A barrier lies between the Fermi level and a band edge of bulk Si, and is negative where the Fermi level is in that band. Al was also tried in place of Ti or as an interstitial, with DFT only where the potential put that near the lowest. Sites that replace different atoms are compared at the chemical potentials that the crystals Si and TiSi set.", "warnings": ["Some of these results are doubtful; see the notes after them."], "dopant_density_in_1e14_per_cm2": 1.12, "segregation_energy_eV": {"from the interior of Si": {"r2SCAN": -1.2, "HSE06": -1.37}, "from the interior of TiSi": {"r2SCAN": -1.06, "HSE06": -1.09}}, "electron_barrier_shift_eV": {"r2SCAN": 0.03, "HSE06": 0.04}, "lowest_site_at_the_interface": {"relaxed_in": "r2SCAN", "place": "the first atomic layer of Si", "sort": "in place of Si", "height_over_the_boundary_A": -0.9, "neighbours": "5 Si at 2.41 to 2.94 Å and 2 Ti at 2.69 to 2.99 Å", "replaces_atom": 175}, "partition_energy_eV": {"inside TiSi less inside Si": {"r2SCAN": -0.14, "HSE06": -0.28}}, "barriers_eV": {"r2SCAN": {"clean": {"for electrons": 0.38, "for holes": 0.4}, "doped": {"for electrons": 0.41, "for holes": 0.37}}, "HSE06": {"clean": {"for electrons": 0.52, "for holes": 0.63}, "doped": {"for electrons": 0.56, "for holes": 0.59}}}, "at_a_lower_density_in_r2SCAN": {"dopant_density_in_1e14_per_cm2": 0.56, "segregation_energy_eV": {"from the interior of Si": -1.19, "from the interior of TiSi": -1.08}, "electron_barrier_shift_eV": 0.02, "neighbours_at_the_interface": "5 Si at 2.41 to 2.95 Å and 2 Ti at 2.69 to 2.99 Å"}, "sites": [{"relaxed_in": "r2SCAN", "place": "the interior of Si", "sort": "in place of Si", "height_over_the_boundary_A": -14.1, "neighbours": "4 Si at 2.42 to 2.43 Å", "replaces_atom": 72, "counts_as_the_interface": false, "energy_eV": {"r2SCAN": 1.2, "HSE06": 1.37}, "raises_the_upper_ends_levels_against_the_lowers_by_eV": {"r2SCAN": -0.43}}, {"relaxed_in": "r2SCAN", "place": "the seventh atomic layer of Si", "sort": "in place of Si", "height_over_the_boundary_A": -8.6, "neighbours": "4 Si at 2.42 to 2.43 Å", "replaces_atom": 76, "counts_as_the_interface": false, "energy_eV": {"r2SCAN": 1.06}, "raises_the_upper_ends_levels_against_the_lowers_by_eV": {"r2SCAN": -0.4}}, {"relaxed_in": "r2SCAN", "place": "the third atomic layer of Si", "sort": "in place of Si", "height_over_the_boundary_A": -3.1, "neighbours": "4 Si at 2.42 to 2.45 Å", "replaces_atom": 112, "counts_as_the_interface": true, "energy_eV": {"r2SCAN": 0.62, "HSE06": 0.64}, "electron_barrier_shift_eV": {"r2SCAN": 0.31, "HSE06": 0.38}}, {"relaxed_in": "r2SCAN", "place": "the second atomic layer of Si", "sort": "in place of Si", "height_over_the_boundary_A": -1.5, "neighbours": "4 Si at 2.45 to 2.60 Å and 1 Ti at 3.03 Å", "replaces_atom": 113, "counts_as_the_interface": true, "energy_eV": {"r2SCAN": 0.13}, "electron_barrier_shift_eV": {"r2SCAN": 0.18}}, {"relaxed_in": "r2SCAN", "place": "the first atomic layer of Si", "sort": "in place of Si", "height_over_the_boundary_A": -0.9, "neighbours": "5 Si at 2.41 to 2.94 Å and 2 Ti at 2.69 to 2.99 Å", "replaces_atom": 175, "counts_as_the_interface": true, "energy_eV": {"r2SCAN": 0.0, "HSE06": 0.0}, "electron_barrier_shift_eV": {"r2SCAN": 0.03, "HSE06": 0.04}}, {"relaxed_in": "r2SCAN", "place": "the first atomic layer of Si", "sort": "in place of Si", "height_over_the_boundary_A": -0.4, "neighbours": "3 Si at 2.43 to 2.55 Å and 2 Ti at 2.77 to 2.88 Å", "replaces_atom": 132, "counts_as_the_interface": true, "energy_eV": {"r2SCAN": 0.17}, "electron_barrier_shift_eV": {"r2SCAN": 0.08}}, {"relaxed_in": "r2SCAN", "place": "the first atomic layer of Si", "sort": "in place of Si", "height_over_the_boundary_A": -0.4, "neighbours": "5 Si at 2.44 to 2.84 Å and 2 Ti at 2.85 to 2.96 Å", "replaces_atom": 126, "counts_as_the_interface": true, "energy_eV": {"r2SCAN": 0.04, "HSE06": 0.05}, "electron_barrier_shift_eV": {"r2SCAN": 0.04, "HSE06": 0.05}}, {"relaxed_in": "r2SCAN", "place": "the interior of TiSi", "sort": "in place of Si", "height_over_the_boundary_A": 8.3, "neighbours": "2 Si at 2.42 to 2.43 Å and 7 Ti at 2.59 to 2.85 Å", "replaces_atom": 215, "counts_as_the_interface": false, "energy_eV": {"r2SCAN": 1.07}}, {"relaxed_in": "r2SCAN", "place": "the interior of TiSi", "sort": "in place of Si", "height_over_the_boundary_A": 9.4, "neighbours": "2 Si at 2.41 to 2.44 Å and 7 Ti at 2.57 to 2.80 Å", "replaces_atom": 224, "counts_as_the_interface": false, "energy_eV": {"r2SCAN": 1.06, "HSE06": 1.09}}], "change_in_an_electrons_potential_energy": {"about": "In r²SCAN, with the dopant on that lowest site: the median over the other atoms in slices of 4 Å, against the deep atoms of Si.", "height_over_the_boundary_A": [-29, -26, -22, -18, -14, -10, -6, -2, 2, 6, 10, 14, 16], "eV": [0.0, 0.0, 0.0, 0.0, 0.0, 0.0, 0.0, 0.0, -0.02, -0.03, -0.03, -0.03, -0.03]}, "structures": {"about": "Cartesian positions in Å, both relaxed in r²SCAN. The doped one has the lowest site at the interface, and began from PET-MAD's relaxed structure. Atoms count from 1.", "cell": [[-7.6993, 0.0, 0.0], [-3.8496, -11.5489, 0.0], [0.0, 0.0, 59.9851]], "boundary_z": 36.85, "held_atoms": [1, 2, 9, 10, 17, 18, 25, 26, 33, 34, 41, 42, 49, 50, 51, 52, 53, 54, 55, 56, 57, 58, 59, 60, 201, 202, 203, 204, 205, 206, 208, 209, 235, 236, 237, 238, 239, 240, 242, 243], "clean": ["Si -3.858 -9.931 7.873", "Si -5.783 -1.884 9.159", "Si -9.633 -11.512 10.518", "Si -3.859 -3.852 11.878", "Si -3.859 -1.927 13.238", "Si -1.934 -5.774 14.599", "Si -1.934 -3.849 15.960", "Si -7.708 -7.699 17.322", "Si -3.858 -6.081 7.873", "Si -9.633 -9.583 9.159", "Si -9.633 -7.663 10.518", "Si -3.859 -0.001 11.878", "Si -7.708 -9.625 13.238", "Si -1.934 -1.924 14.599", "Si -5.784 -11.548 15.958", "Si -7.708 -3.849 17.321", "Si -7.708 -9.932 7.874", "Si -1.934 -1.884 9.160", "Si -5.783 -11.512 10.518", "Si -7.708 -3.851 11.878", "Si -7.708 -1.927 13.238", "Si -5.784 -5.774 14.599", "Si -5.784 -3.849 15.959", "Si -3.859 -7.699 17.322", "Si -7.708 -6.081 7.873", "Si -5.783 -9.584 9.159", "Si -5.783 -7.663 10.518", "Si -0.009 -0.001 11.878", "Si -3.859 -9.625 13.238", "Si -5.783 -1.924 14.598", "Si -9.633 -11.548 15.958", "Si -3.859 -3.849 17.321", "Si -7.708 -2.232 7.874", "Si -5.783 -5.734 9.159", "Si -5.783 -3.814 10.518", "Si -3.859 -7.701 11.877", "Si -3.859 -5.776 13.238", "Si -9.633 -9.622 14.599", "Si -9.633 -7.698 15.961", "Si -7.709 -11.548 17.319", "Si -3.858 -2.232 7.874", "Si -1.933 -5.734 9.159", "Si -1.934 -3.813 10.518", "Si -7.708 -7.701 11.877", "Si -7.708 -5.776 13.238", "Si -5.784 -9.622 14.599", "Si -5.784 -7.698 15.960", "Si -3.859 -11.548 17.318", "H -3.858 -11.405 7.670", "H -3.859 -9.365 6.500", "H -3.858 -5.515 6.500", "H -3.858 -7.554 7.671", "H -7.708 -9.365 6.501", "H -7.708 -11.405 7.671", "H -7.708 -7.554 7.670", "H -7.708 -5.514 6.500", "H -7.708 -3.705 7.672", "H -7.708 -1.666 6.501", "H -3.858 -1.666 6.501", "H -3.858 -3.705 7.672", "Si -7.708 -5.774 18.683", "Si -5.784 -9.627 20.043", "Si -5.783 -7.702 21.402", "Si -0.009 -0.003 22.768", "Si -3.858 -9.627 24.128", "Si -5.785 -1.927 25.503", "Si -5.781 -0.001 26.867", "Si -3.852 -3.879 28.206", "Si -7.708 -1.923 18.679", "Si -5.783 -5.774 20.045", "Si -5.784 -3.845 21.402", "Si -3.859 -7.702 22.764", "Si -3.860 -5.769 24.112", "Si -9.632 -9.630 25.491", "Si -9.638 -7.693 26.830", "Si -7.702 -11.546 28.231", "Si -3.859 -5.773 18.683", "Si -9.634 -9.626 20.043", "Si -9.633 -7.701 21.402", "Si -3.860 -0.003 22.767", "Si -7.709 -9.627 24.127", "Si -1.935 -1.923 25.498", "Si -5.781 -11.544 26.862", "Si -7.721 -3.861 28.213", "Si -3.859 -1.923 18.679", "Si -1.934 -5.773 20.044", "Si -1.934 -3.844 21.401", "Si -7.708 -7.703 22.762", "Si -7.708 -5.773 24.112", "Si -5.784 -9.626 25.488", "Si -5.784 -7.685 26.825", "Si -3.857 -11.543 28.232", "Si -7.709 -9.625 18.682", "Si -1.934 -1.922 20.039", "Si -1.934 -0.002 21.406", "Si -7.709 -3.843 22.763", "Si -7.708 -1.925 24.136", "Si -5.784 -5.766 25.470", "Si -5.787 -3.861 26.856", "Si -3.865 -7.692 28.187", "Si -3.859 -9.625 18.681", "Si -5.784 -1.923 20.040", "Si -5.785 -0.001 21.405", "Si -3.859 -3.842 22.761", "Si -3.861 -1.923 24.135", "Si -1.934 -5.775 25.467", "Si -1.935 -3.863 26.839", "Si -7.708 -7.675 28.177", "Si -3.834 -1.960 29.558", "Si -1.946 -5.809 30.969", "Si -1.917 -3.900 32.336", "Si -7.688 -7.703 33.789", "Si -7.536 -5.810 35.227", "Si -4.627 -9.305 37.504", "Si -7.704 -9.576 29.544", "Si -1.930 -1.958 30.955", "Si -5.820 -11.521 32.233", "Si -7.665 -3.937 33.686", "Si -7.725 -1.875 34.763", "Si -5.546 -5.709 36.749", "Si -7.713 -1.939 29.573", "Si -5.799 -5.791 30.933", "Si -5.770 -3.879 32.291", "Si -3.909 -7.658 33.743", "Si -3.757 -5.735 35.166", "Si -9.731 -9.607 36.410", "Si -3.865 -9.591 29.568", "Si -5.763 -1.968 30.894", "Si -9.607 -11.525 32.125", "Si -3.862 -3.886 33.678", "Si -3.902 -1.893 34.922", "Si -1.785 -5.181 36.422", "Si -3.862 -5.800 29.585", "Si -9.621 -9.547 30.902", "Si -9.637 -7.700 32.403", "Si -7.779 -11.535 33.571", "Si -7.758 -9.695 35.081", "Si -1.911 -1.661 36.153", "Si -7.728 -5.784 29.582", "Si -5.798 -9.578 30.922", "Si -5.808 -7.680 32.344", "Si -11.512 -11.526 33.430", "Si -3.900 -9.708 34.920", "Si -5.879 -1.820 36.225", "Si -10.914 -11.506 37.156", "Ti -4.500 -7.218 38.788", "Ti -10.299 -9.972 39.094", "Ti -1.637 -0.213 38.438", "Ti -7.243 -9.142 38.001", "Si -5.168 -9.632 39.776", "Si -9.566 -7.716 37.968", "Si -8.085 -11.374 38.860", "Ti -6.217 -5.627 41.394", "Ti -4.461 -8.285 41.789", "Ti -7.342 -10.124 41.067", "Ti -9.154 -7.418 40.612", "Si -3.677 -6.067 40.881", "Si -6.653 -7.752 40.055", "Si -9.891 -9.631 41.631", "Ti -6.252 -1.584 38.875", "Ti -4.589 -4.208 39.148", "Ti -7.573 -6.041 38.372", "Ti -1.547 -3.304 38.162", "Si -7.106 -3.908 39.760", "Si -3.768 -2.017 38.203", "Si -6.699 -3.687 37.422", "Si -2.442 -5.573 38.844", "Ti -4.274 -11.388 41.417", "Ti -6.360 -2.520 41.804", "Ti -1.608 -4.359 41.050", "Ti -3.332 -1.653 40.736", "Si -5.553 -0.270 40.892", "Si -0.796 -1.966 40.119", "Si -4.127 -3.877 41.646", "Si -5.817 -10.706 36.060", "Si -7.009 -7.982 42.409", "Ti -8.041 -3.951 44.092", "Ti -6.277 -6.632 44.466", "Ti -9.178 -8.443 43.778", "Ti -3.259 -5.760 43.397", "Si -8.807 -6.306 45.092", "Si -5.502 -4.405 43.543", "Si -8.435 -6.089 42.733", "Si -4.030 -7.981 44.320", "Ti -2.165 -2.271 46.767", "Ti -8.088 -4.965 47.145", "Ti -3.293 -6.780 46.456", "Ti -5.072 -4.099 46.066", "Si -2.927 -4.641 47.770", "Si -7.316 -2.735 46.230", "Si -2.535 -4.412 45.436", "Si -5.842 -6.319 47.005", "Ti -3.985 -0.604 49.421", "Ti -2.210 -3.310 49.804", "Ti -5.107 -5.107 49.157", "Ti -6.876 -2.434 48.763", "Si -4.719 -2.963 50.497", "Si -1.430 -1.076 48.913", "Si -4.356 -2.752 48.125", "Si -7.660 -4.658 49.681", "Ti -9.635 -10.484 52.133", "Ti -4.007 -1.614 52.528", "Ti -6.910 -3.435 51.829", "Ti -0.989 -0.756 51.433", "Si -6.541 -1.296 53.156", "Si -7.087 -10.945 51.591", "Si -6.147 -1.068 50.814", "Si -1.759 -2.974 52.371", "Si -4.125 -10.956 53.485", "Si -1.207 -2.220 42.437", "Ti -6.129 -9.712 44.083", "Ti -0.489 -0.851 44.480", "Ti -3.399 -2.672 43.774", "Ti -9.024 -11.529 43.401", "Si -3.029 -0.530 45.101", "Si -3.569 -10.170 43.543", "Si -2.627 -0.305 42.766", "Si -5.946 -2.209 44.328", "Ti -7.948 -8.043 46.763", "Ti -6.158 -10.738 47.150", "Ti -5.216 -1.004 46.460", "Ti -10.848 -9.870 46.065", "Si -8.703 -10.412 47.772", "Si -5.394 -8.511 46.228", "Si -8.310 -10.184 45.439", "Si -7.762 -0.543 47.011", "Ti -9.760 -6.379 49.422", "Ti -7.983 -9.082 49.804", "Ti -10.882 -10.882 49.160", "Ti -4.953 -8.207 48.763", "Si -10.494 -8.737 50.497", "Si -7.205 -6.851 48.911", "Si -10.134 -8.525 48.124", "Si -5.734 -10.431 49.683", "Ti -3.860 -4.710 52.133", "Ti -9.781 -7.388 52.528", "Ti -4.986 -9.209 51.829", "Ti -6.764 -6.531 51.433", "Si -4.616 -7.071 53.156", "Si -9.012 -5.170 51.591", "Si -4.222 -6.841 50.812", "Si -7.533 -8.748 52.371", "Si -6.050 -5.181 53.485"], "doped": ["Si -3.858 -9.931 7.854", "Si -5.783 -1.884 9.141", "Si -9.632 -11.511 10.500", "Si -3.857 -3.845 11.860", "Si -3.857 -1.918 13.220", "Si -1.932 -5.762 14.582", "Si -1.931 -3.836 15.943", "Si -7.705 -7.681 17.306", "Si -3.858 -6.081 7.854", "Si -9.633 -9.583 9.140", "Si -9.632 -7.661 10.499", "Si -3.857 0.006 11.860", "Si -7.706 -9.617 13.220", "Si -1.932 -1.912 14.582", "Si -5.781 -11.534 15.942", "Si -7.705 -3.832 17.304", "Si -7.708 -9.932 7.855", "Si -1.934 -1.884 9.141", "Si -5.782 -11.511 10.500", "Si -7.707 -3.845 11.860", "Si -7.706 -1.918 13.220", "Si -5.781 -5.762 14.582", "Si -5.781 -3.835 15.943", "Si -3.856 -7.681 17.306", "Si -7.708 -6.081 7.854", "Si -5.783 -9.583 9.140", "Si -5.782 -7.661 10.500", "Si -0.008 0.005 11.860", "Si -3.857 -9.617 13.220", "Si -5.781 -1.912 14.582", "Si -9.630 -11.534 15.941", "Si -3.856 -3.832 17.304", "Si -7.708 -2.232 7.855", "Si -5.783 -5.734 9.140", "Si -5.782 -3.812 10.500", "Si -3.857 -7.694 11.860", "Si -3.857 -5.768 13.221", "Si -9.631 -9.610 14.582", "Si -9.630 -7.685 15.944", "Si -7.705 -11.530 17.303", "Si -3.858 -2.232 7.855", "Si -1.933 -5.733 9.140", "Si -1.933 -3.812 10.500", "Si -7.707 -7.694 11.860", "Si -7.706 -5.768 13.221", "Si -5.781 -9.610 14.582", "Si -5.781 -7.685 15.944", "Si -3.855 -11.530 17.302", "H -3.858 -11.404 7.651", "H -3.859 -9.365 6.481", "H -3.858 -5.515 6.481", "H -3.858 -7.554 7.652", "H -7.708 -9.365 6.482", "H -7.708 -11.405 7.652", "H -7.708 -7.554 7.651", "H -7.708 -5.514 6.481", "H -7.708 -3.705 7.653", "H -7.708 -1.666 6.482", "H -3.858 -1.666 6.482", "H -3.858 -3.705 7.653", "Si -7.705 -5.755 18.667", "Si -5.780 -9.603 20.027", "Si -5.778 -7.678 21.388", "Si -0.004 0.026 22.752", "Si -3.852 -9.599 24.113", "Si -5.778 -1.890 25.485", "Si -5.774 0.033 26.854", "Si -3.847 -3.832 28.194", "Si -7.705 -1.904 18.663", "Si -5.780 -5.751 20.030", "Si -5.779 -3.821 21.387", "Si -3.854 -7.674 22.750", "Si -3.854 -5.740 24.100", "Si -9.626 -9.599 25.476", "Si -9.631 -7.661 26.816", "Si -7.695 -11.510 28.220", "Si -3.855 -5.755 18.667", "Si -9.630 -9.602 20.027", "Si -9.629 -7.676 21.388", "Si -3.855 0.026 22.750", "Si -7.703 -9.599 24.112", "Si -1.929 -1.889 25.482", "Si -5.774 -11.511 26.850", "Si -7.709 -3.816 28.196", "Si -3.855 -1.905 18.664", "Si -1.930 -5.751 20.029", "Si -1.929 -3.821 21.387", "Si -7.703 -7.675 22.749", "Si -7.703 -5.743 24.101", "Si -5.778 -9.594 25.474", "Si -5.778 -7.655 26.813", "Si -3.850 -11.507 28.220", "Si -7.705 -9.606 18.666", "Si -1.930 -1.900 20.024", "Si -1.929 0.023 21.389", "Si -7.704 -3.816 22.749", "Si -7.703 -1.894 24.119", "Si -5.778 -5.733 25.460", "Si -5.779 -3.820 26.839", "Si -3.856 -7.658 28.174", "Si -3.855 -9.606 18.665", "Si -5.780 -1.900 20.024", "Si -5.780 0.023 21.389", "Si -3.854 -3.814 22.747", "Si -3.854 -1.893 24.118", "Si -1.929 -5.740 25.457", "Si -1.928 -3.824 26.828", "Si -7.703 -7.642 28.166", "Si -3.830 -1.914 29.557", "Si -1.935 -5.752 30.932", "Si -1.913 -3.858 32.320", "Si -7.686 -7.644 33.749", "Si -7.534 -5.769 35.203", "Si -4.659 -9.331 37.451", "Si -7.700 -9.542 29.537", "Si -1.921 -1.910 30.951", "Si -5.814 -11.475 32.234", "Si -7.657 -3.897 33.664", "Si -7.745 -1.847 34.759", "Si -5.549 -5.700 36.730", "Si -7.705 -1.898 29.566", "Si -5.787 -5.753 30.910", "Si -5.762 -3.846 32.274", "Si -3.876 -7.588 33.703", "Si -3.757 -5.690 35.149", "Si -9.685 -9.615 36.398", "Si -3.856 -9.556 29.558", "Si -5.761 -1.918 30.899", "Si -9.615 -11.481 32.151", "Si -3.860 -3.838 33.664", "Si -3.896 -1.857 34.925", "Si -1.787 -5.255 36.446", "Si -3.855 -5.758 29.559", "Si -9.616 -9.514 30.899", "Si -9.623 -7.633 32.357", "Si -7.767 -11.480 33.586", "Si -7.738 -9.603 35.063", "Si -1.910 -1.777 36.199", "Si -7.715 -5.740 29.557", "Si -5.790 -9.539 30.912", "Si -5.793 -7.638 32.326", "Si -11.525 -11.454 33.474", "Si -3.845 -9.579 34.938", "Si -5.894 -1.790 36.211", "Si -10.926 -11.480 37.165", "Ti -4.490 -7.250 38.774", "Ti -10.292 -9.966 39.095", "Ti -1.630 -0.235 38.447", "Ti -7.260 -9.143 37.978", "Si -5.163 -9.638 39.761", "Si -9.562 -7.708 37.951", "Si -8.078 -11.380 38.842", "Ti -6.219 -5.639 41.394", "Ti -4.464 -8.301 41.789", "Ti -7.339 -10.135 41.066", "Ti -9.147 -7.434 40.601", "Si -3.682 -6.086 40.882", "Si -6.641 -7.766 40.053", "Si -9.886 -9.641 41.627", "Ti -6.254 -1.584 38.868", "Ti -4.591 -4.220 39.149", "Ti -7.562 -6.045 38.384", "Ti -1.556 -3.348 38.190", "Si -7.101 -3.916 39.764", "Si -3.764 -2.037 38.207", "Si -6.691 -3.677 37.423", "Si -2.445 -5.594 38.867", "Ti -4.271 -11.395 41.412", "Ti -6.355 -2.525 41.805", "Ti -1.606 -4.370 41.056", "Ti -3.331 -1.665 40.736", "Si -5.547 -0.277 40.882", "Si -0.792 -1.977 40.118", "Si -4.125 -3.890 41.646", "Al -5.827 -10.821 35.959", "Si -7.008 -7.992 42.407", "Ti -8.038 -3.960 44.092", "Ti -6.277 -6.640 44.467", "Ti -9.178 -8.452 43.778", "Ti -3.255 -5.770 43.398", "Si -8.806 -6.313 45.091", "Si -5.500 -4.414 43.543", "Si -8.434 -6.100 42.732", "Si -4.028 -7.990 44.318", "Ti -2.163 -2.277 46.766", "Ti -8.085 -4.970 47.144", "Ti -3.293 -6.785 46.455", "Ti -5.069 -4.105 46.067", "Si -2.925 -4.645 47.770", "Si -7.313 -2.741 46.229", "Si -2.533 -4.418 45.436", "Si -5.840 -6.325 47.005", "Ti -3.984 -0.608 49.421", "Ti -2.209 -3.312 49.803", "Ti -5.107 -5.110 49.156", "Ti -6.874 -2.437 48.763", "Si -4.719 -2.965 50.497", "Si -1.429 -1.079 48.912", "Si -4.354 -2.756 48.125", "Si -7.659 -4.660 49.681", "Ti -9.635 -10.484 52.133", "Ti -4.007 -1.614 52.528", "Ti -6.910 -3.435 51.829", "Ti -0.989 -0.756 51.433", "Si -6.541 -1.296 53.156", "Si -7.087 -10.945 51.591", "Si -6.146 -1.069 50.814", "Si -1.759 -2.974 52.371", "Si -4.125 -10.956 53.485", "Si -1.202 -2.229 42.438", "Ti -6.124 -9.721 44.081", "Ti -0.487 -0.859 44.479", "Ti -3.395 -2.680 43.773", "Ti -9.018 -11.537 43.396", "Si -3.026 -0.537 45.101", "Si -3.566 -10.179 43.540", "Si -2.623 -0.314 42.763", "Si -5.942 -2.216 44.328", "Ti -7.944 -8.050 46.763", "Ti -6.157 -10.743 47.149", "Ti -5.214 -1.009 46.460", "Ti -10.843 -9.876 46.063", "Si -8.702 -10.416 47.772", "Si -5.392 -8.517 46.226", "Si -8.306 -10.191 45.437", "Si -7.761 -0.548 47.010", "Ti -9.758 -6.383 49.422", "Ti -7.984 -9.085 49.804", "Ti -10.882 -10.884 49.160", "Ti -4.951 -8.211 48.762", "Si -10.495 -8.739 50.497", "Si -7.203 -6.854 48.911", "Si -10.133 -8.529 48.124", "Si -5.733 -10.433 49.683", "Ti -3.860 -4.710 52.133", "Ti -9.781 -7.388 52.528", "Ti -4.986 -9.209 51.829", "Ti -6.764 -6.531 51.433", "Si -4.616 -7.071 53.156", "Si -9.012 -5.170 51.591", "Si -4.222 -6.842 50.812", "Si -7.533 -8.748 52.371", "Si -6.050 -5.181 53.485"]}, "notes_on_the_results": {"warnings": ["In r²SCAN a site about halfway to the interior of Si differs from the like site there by −0.14 eV, so that reference depends on its depth or its neighbours."]}, "run_times": ["r²SCAN relaxation in our DFT code, 32 runs (243 to 244 atoms): 371 to 906 s each on 16 vCPUs (AMD EPYC).", "search of the dopant's sites with the learned potential PET-MAD (243 atoms): 1,197 s on 16 vCPUs (AMD EPYC).", "r²SCAN single point in our DFT code, 16 runs (2 to 243 atoms): 3 to 438 s each on 16 vCPUs (AMD EPYC).", "r²SCAN single point in our DFT code, 15 runs (243 to 486 atoms): 267 to 764 s each on 32 vCPUs (AMD EPYC).", "run in our DFT code that needed a larger machine (243 atoms): 405 s on 16 vCPUs (AMD EPYC).", "HSE06 single point in our DFT code, 6 runs (243 atoms): 233 to 656 s each on 60 vCPUs (AMD EPYC, Intel Xeon).", "HSE06 single point in our DFT code, 6 runs (243 atoms): 135 to 175 s each on 32 vCPUs (AMD EPYC).", "r²SCAN relaxation in our DFT code, 4 runs (486 atoms): 503 to 724 s each on 32 vCPUs (AMD EPYC).", "r²SCAN band edges of a bulk crystal in our DFT code, 2 runs (2 atoms): 5 s each on 16 vCPUs (AMD EPYC).", "HSE06 band edges of a bulk crystal in our DFT code (2 atoms): 7 s on 16 vCPUs (AMD EPYC)."]}